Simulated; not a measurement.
{"formula": "Ca2P2Se6", "space_group": "P2_1/c", "property": "surface energy and band edges", "of": {"face": "(0 1 0)", "termination": "Se, with Se at 0.83 Å and CaP at 1.51 Å beneath it as cut"}, "method": {"name": "r²SCAN on a slab, with HSE06 for the band edges that are marked so", "program": "dft", "known_error": "In our tests on ten faces, ionisation energies were on average 0.4 eV off in HSE06 and 0.8 in r²SCAN, and up to 1.1 and 1.7 too low (MgO), and seven faces' affinities 0.3 and 0.4 eV off on average, and up to 0.9 and 1.2; the surface energy is untested."}, "notes": ["The band edges are the crystal's own, and leave out the face's states in the gap.", "The cut isn't flat, but goes round some atoms.", "The cut breaks 12.0 Ca–Se (3.04 to 3.37 Å) bonds per nm², for the two new faces together.", "The slab is bare and stoichiometric. A learned potential (PET-OMat) chose its cut and starting positions, from which r²SCAN relaxed it, with its middle held. A reconstruction may have been missed.", "The remaining notes are on the crystal's structure and ground state.", "The gap in r²SCAN is typically 20 to 30% too narrow, by our tests."], "caution": "The crystal's structure or ground state is in some doubt; see the notes after the results.", "values": {"surface_energy_J_per_m2": 0.3, "ionisation_energy_eV": 6.18, "electron_affinity_eV": 3.57, "ionisation_energy_hse06_eV": 6.51, "electron_affinity_hse06_eV": 3.32, "gap_at_face_eV": 2.43, "filled_surface_states_above_valence_top_eV": 0.18, "tensile_surface_stress_averaged_over_directions_N_per_m": 0.0, "outer_atoms_move_out_from_slab_middle_A": {"Se": -0.04}}, "structure": {"cell": {"a": 6.897, "b": 7.575, "c": 11.697, "beta": 124.04}, "sites": [["Ca", "4e", 0.2145, 0.1154, 0.2529], ["P", "4e", 0.1289, 0.6064, 0.0636], ["Se", "4e", 0.0947, 0.1898, 0.9352], ["Se", "4e", 0.2737, 0.7011, 0.9493], ["Se", "4e", 0.3877, 0.0127, 0.7631]], "relaxed_in": "r²SCAN", "starting_structure": "a measured one from the Crystallography Open Database", "slab": {"atoms": 60, "thickness_A": 22.7, "surface_cell": {"a": 6.9, "b": 9.7, "gamma": 92.1}}}, "ground_state": {"method": "r²SCAN", "program": "dft", "energy_above_hull_meV_per_atom": 0, "magnetic_order": "none"}, "notes_on_the_results": {"notes": ["The remaining notes are on the crystal's structure and ground state.", "Learned potentials relaxed some other structures of this formula and put them higher, and DFT didn't calculate them, so one may still be lower."]}, "run_times": {"this_property": ["The learned potential PET-OMat, first guess at the structure, which DFT may not use (20 atoms): 10 s on 4 vCPUs (Intel Xeon).", "The learned potential PET-OMat, screening and relaxations of candidate slabs, 3 runs (at most 128 atoms): from 59 s (1 face) to 6.1 min (14 faces) on 16 vCPUs (AMD EPYC), summing to 8.2 min.", "r²SCAN relaxation in a fixed cell, 3 runs (40 atoms, 6 k-points, cell with vacuum): from 61 s (4 steps) to 2.0 min (6 steps) on 4 vCPUs, summing to 4.4 min.", "r²SCAN relaxation in a fixed cell, 3 runs (60 atoms, 6 k-points, cell with vacuum): from 45 s (7 steps) to 73 s (6 steps) on 16 vCPUs, summing to 2.9 min.", "r²SCAN single point, 9 runs: from 13 s (20 atoms, 30 k-points) to 71 s (40 atoms, 9 k-points, cell with vacuum) on 4 vCPUs, summing to 6.0 min.", "r²SCAN single point, 3 runs (60 atoms, cell with vacuum): from 36 s (6 k-points) to 67 s (9 k-points) on 16 vCPUs (Intel Xeon), summing to 2.4 min.", "r²SCAN single point with band energies, 3 runs (60 atoms, cell with vacuum): from 90 s (6 k-points, bands at 17 k-points) to 3.9 min (9 k-points, bands at 17 k-points) on 16 vCPUs (Intel Xeon), summing to 7.2 min.", "r²SCAN single point with band energies, 2 runs (20 atoms, bands at 1 k-point): 14 s (18 k-points) and 17 s (24 k-points) on 4 vCPUs (Intel Xeon).", "HSE06 single point with band energies (20 atoms, 24 k-points, bands at 5 k-points): 33 s on 32 vCPUs (AMD EPYC).", "HSE06 single point, 3 runs (40 atoms, cell with vacuum): from 51 s (2 k-points) to 99 s (4 k-points) on 16 vCPUs (Intel Xeon), summing to 4.1 min.", "Together these used 7.6 vCPU-hours.", "These runs were for 3 cuts of its faces together."]}}